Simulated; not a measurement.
{"formula": "K2MoBr4F2", "space_group": "Fmmm", "property": "Bader charges", "method": {"name": "r²SCAN+U+rVV10 (U = 2.7 eV on Mo), with Bader's analysis of the density", "program": "our DFT code", "known_error": "In our tests on over 100 crystals, our DFT code's and VASP's mean charges of an element differed by 0.01 e in the median, and by about 0.3 e at most, in perchlorates, where our DFT code's match a calculation with all the electrons."}, "notes": ["A Bader charge is not an oxidation state: in a salt it's usually smaller, and in an alloy it also counts how the atoms share the space.", "Our own script averages the atoms' charges, and gives any maximum of the density on a bond between two like atoms of a non-metal or metalloid to those atoms.", "The remaining notes are on the crystal's structure and ground state.", "r²SCAN+U+rVV10 can choose the wrong magnetic order, or give one to a crystal that really has none."], "caution": "The crystal's structure or ground state is in some doubt; see the notes after the results.", "values": {"mean_charges_e": {"K": 0.86, "Mo": 2.09, "Br": -0.6, "F": -0.7}, "mean_basin_volumes_Å3": {"K": 21.5, "Mo": 12.5, "Br": 36.5, "F": 17.7}}, "structure": {"cell": {"a": 8.658, "b": 10.259, "c": 10.691}, "sites": [["K", "8f", 0.25, 0.25, 0.25], ["Mo", "4a", 0, 0, 0], ["Br", "8h", 0, 0.2499, 0], ["Br", "8i", 0, 0, 0.243], ["F", "8g", 0.2207, 0, 0]], "relaxed_in": "r²SCAN+U+rVV10 (U = 2.7 eV on Mo)", "starting_structure": "a calculated one, made by putting other elements into a structure from the Materials Project or the Crystallography Open Database and relaxing it with the learned potential PET-OMat"}, "ground_state": {"method": "r²SCAN+U+rVV10", "program": "our DFT code", "energy_above_hull_meV_per_atom": 27, "magnetic_order": "antiferromagnetic"}, "notes_on_the_results": {"notes": ["The remaining notes are on the crystal's structure and ground state.", "The gap in r²SCAN+U+rVV10 may be too narrow, but a U on Mo or W can also open a gap in a crystal that is really a metal."]}, "run_times": {"this_property": ["Our DFT code, r²SCAN+U+rVV10 single point with Bader charges (18 atoms, 96 k-points, spin-polarised): 36 s on 16 vCPUs (Intel Xeon)."]}}